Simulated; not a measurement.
{"formula": "Rb3HCl2", "space_group": "P-3m1", "property": "relaxed structure and formation energy", "method": {"name": "r²SCAN+rVV10", "program": "dft"}, "notes": ["A learned potential took the relaxation's first steps, and DFT finished it. No distortion of lower symmetry was looked for, except any that an order of spins or orbitals brings, so the crystal may be unstable against one.", "The hull is built from a list of measured and predicted phases of these elements, in the same method. Most of those were relaxed by a learned potential and then loosely by DFT, which in a few left the potential's cell as it was.", "A label such as Rb1 counts that element's sites, in the structure's order.", "The formation energy is relative to bcc Rb, H₂ molecules and Cl₂ molecules.", "Our list of phases has no other structure of this formula, so none was compared.", "The gap in r²SCAN+rVV10 is typically 20 to 30% too narrow, by our tests."], "values": {"formation_energy_eV_per_atom": -1.602, "energy_above_hull_meV_per_atom": 12, "cohesive_energy_eV_per_atom": 2.84, "band_gap_eV": 3.75, "gap_is_direct": false, "least_direct_gap_eV": 4.22, "density_g_per_cm3": 2.81, "volume_Å3_per_atom": 32.35, "magnetic_order": "none", "dimensions_of_bonding": 3, "is_polar": false, "nearest_neighbours_Å": {"Rb–H": 3.06, "Rb–Cl": 3.25}, "neighbours": {"Rb1": "6 Cl at 3.25 Å [RbCl₆ octahedron]", "Rb2": "3 H at 3.06 Å and 3 Cl at 3.25 Å [RbH₃Cl₃ octahedron, uneven bonds, angles 88 to 94°]", "H": "6 Rb at 3.06 Å", "Cl": "6 Rb at 3.25 Å"}, "lowest_mixture_of_other_formulas": [{"formula": "RbCl", "space_group": "Pm-3m", "share_of_atoms": 0.667, "formation_energy_eV_per_atom": -2.282, "structure_is_from": "the Materials Project"}, {"formula": "RbH", "space_group": "Fm-3m", "share_of_atoms": 0.333, "formation_energy_eV_per_atom": -0.279, "structure_is_from": "the Materials Project"}], "energy_above_that_mixture_meV_per_atom": 12}, "structure": {"cell": {"a": 4.497, "c": 11.082}, "sites": [["Rb", "1a", 0, 0, 0], ["Rb", "2d", "1/3", "2/3", 0.3531], ["H", "1b", 0, 0, 0.5], ["Cl", "2d", "1/3", "2/3", 0.8235]], "relaxed_in": "r²SCAN+rVV10", "before_relaxation": {"source": "a calculated one from the Open Quantum Materials Database", "space_group": "P-3m1", "cell": {"a": 4.56, "c": 11.216}, "sites": [["Rb", "1a", 0, 0, 0], ["Rb", "2d", "1/3", "2/3", 0.3515], ["H", "1b", 0, 0, 0.5], ["Cl", "2d", "1/3", "2/3", 0.8238]]}}, "notes_on_the_results": {"notes": ["The RbCl in the mixture lies 5 meV per atom below its usual form, which is in space group Fm-3m (COD 9009736).", "The relaxed crystal is itself among the listed phases, one from OQMD.", "No moments survive from a start with parallel spins.", "The band gap is indirect, from H to A. The least direct gap lies at A."], "on_the_method": {"known_error": "On compounds with a large volume per atom in our tests, it missed measured formation enthalpies by 0.06 eV per atom and volumes by 1.7% on average. Its competing phases and elements may have used any of our builds. Put on one zero, their energies agreed within 0.13 meV per atom in nine of ten, but about one magnetic run in fifty ended in another state."}}, "run_times": {"relaxation_and_ground_state": ["The learned potential PET-MAD, first guess at the structure, which DFT may not use (6 atoms): 29 s on 4 vCPUs (AMD EPYC).", "r²SCAN+rVV10 single point (6 atoms, 50 k-points, spin-polarised): 11 s on 4 vCPUs (Intel Xeon).", "r²SCAN+rVV10 relaxation (6 atoms, 50 k-points, 5 steps): 12 s on 4 vCPUs (Intel Xeon).", "r²SCAN+rVV10 relaxation (6 atoms, 243 k-points, 2 steps): 7 s on 16 vCPUs (Intel Xeon).", "r²SCAN+rVV10 single point with band energies, 2 runs (6 atoms, 50 k-points): 5 s (bands at 53 k-points) and 7 s (bands at 19 k-points) on 4 vCPUs (Intel Xeon).", "Together these used 6.1 vCPU-minutes."]}}